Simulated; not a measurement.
{"formula": "Na2CuCrF7", "space_group": "Pnma", "property": "magnetic ground state among collinear orders", "method": {"name": "r²SCAN+U (U = 3 eV on Cu and 1 eV on Cr)", "program": "dft", "known_error": "On oxides and halides with a U in our tests, it told rightly whether a magnet has a net moment or is an antiferromagnet in 158 of 184, missed measured ordered moments by 0.3 μB on average, and gave an order to 10 of 11 that really have none. Its competing phases and elements may have used any of our builds. Put on one zero, their energies agreed within 0.13 meV per atom in nine of ten, but about one magnetic run in fifty ended in another state."}, "notes": ["The moments are spins alone, and a site's is that within a sphere whose radius is about 0.4 of its atom's shortest bond.", "A label such as F1 counts that element's sites, in the structure's order.", "In our tests on five chlorides and bromides, the gap in r²SCAN with a U was up to 1.5 eV too narrow. We have tested no fluoride, whose gap may be several eV too narrow."], "caution": "Some of these results are doubtful; see the notes after them.", "structure": {"cell": {"a": 10.325, "b": 7.043, "c": 7.525}, "sites": [["Na", "4a", 0, 0, 0], ["Na", "4c", 0.2474, 0.25, 0.2813], ["Cu", "4b", 0, 0, 0.5], ["Cr", "4c", 0.2376, 0.25, 0.7852], ["F", "4c", 0.0076, 0.25, 0.407], ["F", "4c", 0.1535, 0.25, 0.0148], ["F", "4c", 0.3265, 0.25, 0.5589], ["F", "8d", 0.1211, 0.0488, 0.731], ["F", "8d", 0.1483, 0.5473, 0.3495]], "relaxed_in": "r²SCAN+U (U = 3 eV on Cu and 1 eV on Cr)", "starting_structure": "a calculated one from the Materials Project"}, "values": {"magnetic_order": "antiferromagnetic", "kind_of_order_is_decided_in_this_method": true, "net_moment_μB_per_formula_unit": 0.0, "site_moments_μB": {"Cu": [0.81, -0.81], "Cr": [2.4, -2.4], "F1": [0.09, -0.09, 0.0], "F5": [0.03, -0.03]}, "list_of_orders": [{"order": "the ground state's order (spins opposed in half of the Cu–Cu pairs at 3.52 Å, 3/4 of the Cr–Cu pairs at 3.62 Å and 3/4 at 3.70 Å)", "energy_meV_per_magnetic_atom": -5.5}, {"order": "spins opposed in half of the Cu–Cu pairs at 3.52 Å, half of the Cr–Cu pairs at 3.62 Å and 3/4 at 3.70 Å", "energy_meV_per_magnetic_atom": -4.6}, {"order": "spins opposed in half of the Cu–Cu pairs at 3.52 Å, half of the Cr–Cu pairs at 3.62 Å and half at 3.70 Å", "energy_meV_per_magnetic_atom": -4.6}, {"order": "Cr opposed to Cu (spins opposed in none of the Cu–Cu pairs at 3.52 Å, all of the Cr–Cu pairs at 3.62 Å and all at 3.70 Å)", "energy_meV_per_magnetic_atom": -3.6}, {"order": "parallel spins", "energy_meV_per_magnetic_atom": 0}]}, "ground_state": {"method": "r²SCAN+U", "program": "dft", "energy_above_hull_meV_per_atom": 6}, "notes_on_the_results": {"notes": ["By their coarse meshes of k-points, the list's energies can be several meV off.", "Spins are opposed in half of the Cu–Cu pairs at 3.52 Å and in 3/4 of the Cr–Cu pairs at 3.61 Å.", "This is the lowest state found from 16 collinear starts. The list's distances and energies, per Cu or Cr atom, are from rougher runs with fewer k-points, on the structure relaxed from parallel spins. With the two compared states relaxed and with the full k-points, this state lies 6.3 meV per Cu or Cr atom below parallel spins. The list leaves out further states, from −4.5 up.", "In its magnetic order, a distortion shifts atoms by up to 0.01 Å, which is averaged out in the structure that is given.", "The electrons with a U may settle in several states, and this is the lowest that a search found in this cell."]}}